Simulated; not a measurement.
{"material": "amorphous As₇S₇₃Te₂₀", "family": "infrared chalcogenide glasses", "design": {"base": "S", "second": "As", "second_percent": 7, "third": "Te", "third_percent": 20, "fourth": null, "fourth_percent": 0}, "nominal_atomic_percent": {"As": 7.0, "S": 73.0, "Te": 20.0}, "method": "One cell of this glass. A learned potential (a NEP) made a melt of about 100 atoms at 1400 K. The DFT code then cooled it on r²SCAN+rVV10's own forces, from 1200 to 300 K at 14 K/ps under 0.3 GPa, at Γ, with large-core PAW datasets, a cutoff of 300 eV, a smearing of 0.15 eV, steps of 7 fs and a loose convergence of the electrons. It then relaxed the atoms and the volume at 0 K, with its usual datasets. One cell's values scatter about the glass's. The load was chosen to bring six trial glasses near their measured densities when a learned potential cooled them. So fast a quench leaves more disorder than a real glass has, and the composition may really crystallise or unmix. The DFT code calculated the cells in r²SCAN+rVV10 at Γ, without spin. A cell counts as relaxed if no force is over 0.15 eV/Å. A learned potential proposes how the ions follow a strain or a field, and directions in which it slides are pinned. That can leave one cell's modulus a fifth too high. The moduli are Voigt's averages, an upper bound. Neighbours are counted within 0.4 Å of the sum of their covalent radii but not across four-membered rings, and their means are over the atoms. The mean bond length averages each kind of bond's median. The formation energy is from the elements' crystals, in the same build and at the same cutoff but on their own k-meshes, with no correction. The electrons' responses are plain r²SCAN's. ε∞ and the Born charges are by perturbation theory, on a shifted 2×2×2 mesh. The spectrum is the DFT code's, of independent electrons on a 2×2×2 mesh, with the empty bands raised by HSE06's shift. Tauc's line is fitted where α is 100,000 to 400,000 per cm. The index is at 1550 nm, from that spectrum alone. The index leaves out the defects' absorption, below the Tauc gap or under 0.25 eV in r²SCAN. From that cut up to the foot of the range of Tauc's fit, or to 0.2 eV above the cut if that is higher, ε₂ is capped by a curve of Tauc's form, (1 − cut/E)², which is scaled to meet the spectrum there, so that ε₂ falls to zero with no step. That shape is a choice. The cut, and the share of ε₂ that the cap keeps, are the whole glass's. A nearly gapless cell's index can be a fifth from the others'. In plain r²SCAN this cell's gap is 1.52 eV at Γ, but 1.44 eV on the spectrum's mesh, so a gap at Γ overstates its band gap.", "check_against_measurements": "None of these values has been checked against measurements.", "atoms_in_the_cell": {"As": 8, "S": 74, "Te": 20}, "density_g_per_cm3": 3.093, "youngs_modulus_gpa": null, "mean_coordination": 2.078, "mean_bond_length_angstrom": 2.251, "formation_energy_ev_per_atom": 0.06, "static_dielectric_constant": 7.355, "refractive_index": 2.403, "tauc_gap_ev": null, "bulk_modulus_gpa": null, "shear_modulus_gpa": null, "electronic_dielectric_constant": 5.939, "hse06_gap_between_levels_at_gamma_ev": 2.089, "failures": [], "structure_relaxed_by_dft": {"cubic_cell_side_angstrom": 14.367, "positions_angstrom": {"As": [[1.932, 6.278, 5.907], [7.209, 11.811, 3.145], [4.808, 8.621, 10.482], [5.024, 11.942, 5.958], [12.606, 12.46, 12.008], [11.399, 13.775, 9.016], [6.653, 8.453, 2.565], [0.829, 10.103, 13.385]], "S": [[3.749, 9.654, 1.071], [11.788, 4.87, 13.595], [7.427, 8.669, 12.75], [11.763, 2.978, 4.601], [3.399, 7.547, 4.716], [0.861, 3.22, 12.838], [7.376, 12.862, 12.741], [11.464, 4.352, 8.29], [5.6, 9.518, 12.494], [12.795, 0.259, 5.637], [1.707, 1.249, 3.212], [11.294, 6.016, 0.875], [8.564, 0.905, 10.004], [8.647, 2.077, 6.239], [3.262, 12.042, 11.94], [7.925, 7.059, 1.232], [2.354, 0.947, 1.346], [0.096, 8.168, 9.012], [0.262, 7.472, 4.813], [1.959, 4.396, 4.72], [7.158, 10.345, 1.428], [14.195, 2.301, 9.35], [4.114, 14.314, 9.847], [7.084, 6.87, 13.759], [0.638, 9.397, 2.162], [12.39, 5.708, 7.04], [2.909, 7.853, 11.455], [7.181, 11.661, 6.59], [6.256, 5.869, 4.993], [2.446, 10.25, 2.593], [3.812, 4.646, 1.356], [9.97, 10.834, 8.001], [9.681, 13.625, 10.529], [10.174, 0.167, 0.229], [1.224, 11.271, 8.315], [7.081, 6.987, 8.857], [3.223, 14.322, 7.987], [4.653, 7.915, 1.56], [5.214, 10.998, 3.916], [4.839, 2.428, 3.6], [13.235, 13.842, 10.32], [6.65, 13.714, 1.923], [10.15, 7.708, 3.848], [11.661, 0.845, 13.334], [5.865, 6.607, 10.468], [13.575, 6.093, 3.75], [9.032, 4.105, 3.153], [10.092, 9.65, 3.263], [11.724, 11.52, 8.792], [3.375, 5.527, 13.934], [12.284, 7.807, 0.726], [10.499, 4.54, 4.695], [11.058, 13.661, 5.04], [11.603, 7.588, 7.272], [2.46, 14.107, 4.46], [2.679, 14.027, 11.262], [4.454, 2.229, 12.406], [9.483, 2.273, 2.535], [5.919, 4.359, 6.383], [5.866, 3.789, 12.654], [14.062, 10.734, 0.884], [9.125, 2.483, 11.205], [3.251, 10.917, 8.668], [3.99, 10.139, 6.941], [2.141, 11.989, 13.645], [14.155, 13.214, 6.236], [7.167, 13.345, 7.779], [8.882, 7.714, 9.548], [5.173, 7.451, 5.747], [0.521, 9.537, 7.518], [0.97, 12.703, 4.602], [12.009, 10.372, 3.817], [14.02, 10.726, 11.585], [11.215, 8.98, 13.762]], "Te": [[7.819, 2.545, 13.25], [7.9, 3.921, 7.653], [9.442, 7.59, 6.172], [0.632, 2.991, 7.167], [3.273, 2.355, 7.506], [11.999, 8.155, 11.609], [2.543, 2.95, 11.085], [4.625, 2.216, 1.38], [10.451, 5.89, 11.788], [9.283, 12.333, 14.009], [13.725, 14.013, 13.83], [8.637, 10.12, 9.897], [2.012, 6.793, 9.485], [1.048, 5.076, 2.507], [11.706, 12.577, 2.983], [0.957, 5.53, 13.558], [11.958, 2.497, 2.229], [12.824, 4.127, 10.288], [6.694, 0.723, 6.139], [5.463, 13.074, 14.35]]}}, "notes_on_the_results": {"why_null": "Values of tauc_gap_ev that aren't known to be sound are left out. Values of youngs_modulus_gpa, bulk_modulus_gpa and shear_modulus_gpa that aren't known to be sound are left out."}, "run_times": ["melt and quench on a learned NEP in LAMMPS, and an anneal on PET-MAD-S 1.6, of which only 4 hot melts are used here, 6 runs (98 to 102 atoms): 1,192 to 1,257 s each on 4 vCPUs (AMD EPYC).", "r²SCAN+rVV10 dynamics in the DFT code, for one of a quench's four stages, 16 runs (98 to 102 atoms): 304 to 578 s each on one H100.", "r²SCAN+rVV10 relaxation, 4 runs (98 to 102 atoms): 137 to 242 s each on 8 vCPUs (AMD EPYC).", "r²SCAN optical spectrum and HSE06 levels in the DFT code, 4 runs (98 to 102 atoms): 72 to 332 s each on 16 vCPUs (AMD EPYC, Intel Xeon).", "r²SCAN+rVV10 elastic constants in the DFT code, with the ions' moves proposed by the learned potential PET-MAD-S 1.6, 3 runs (98 to 102 atoms): 181 to 784 s each on 16 vCPUs (AMD EPYC, Intel Xeon).", "r²SCAN response to a field in the DFT code, 4 runs (98 to 102 atoms): 15 to 18 s each on one H100.", "r²SCAN+rVV10 force constants in the DFT code, along moves proposed by the learned potential PET-MAD-S 1.6, 4 runs (98 to 102 atoms): 103 to 215 s each on 16 vCPUs (AMD EPYC, Intel Xeon).", "elastic constants in the DFT code, with no result: 212 s on 16 vCPUs (AMD EPYC)."]}